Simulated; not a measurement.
{"material": "amorphous SiO₂/largely crystalline HfO₂ with an oxide layer of 50% Ce and 50% Zr", "family": "dipole layers between amorphous silica and largely crystalline hafnia", "design": {"dopant": "Ce", "codopant": "Zr", "share": 50}, "added_cations_1e14_per_cm2": {"Ce": 3.63, "Zr": 3.63}, "method": "Learned potentials made this structure. NEP89 quenched the two films, and PET-MAD relaxed them, and then, with every mass set to 25 u, melted the middle of the stack at 5000 K, held it at 3200 K for 4.5 ps, cooled it to 1400 K in 9 ps and then to 100 K, and relaxed it. r²SCAN at 500 eV (PAW, Γ point, dipole correction) then relaxed it for up to 12 steps, towards 0.12 eV/Å. Atoms tagged 0 stayed where the potentials put them, and those tagged 2 moved as one body. The undoped stacks' and crystalline oxides' values were calculated beforehand in the DFT code, with the same PAW files. A threshold shift is the vacuum step of a blank, which is the same stack with a layer of HfO₂, less this stack's.", "check_against_measurements": "This method missed its check: for six elements, differences between mean shifts were 0.32 V off, where 0.25 was allowed and predicting no change gives 0.44. That supports a large change's direction, and not its size. The other quantities are unchecked. No measured shift was compared for Ce. No measured shift was compared for Zr.", "limits": "There is no silicon channel, gate metal or fixed charge, and the layer was put at the interface by hand. The potentials have no explicit long-range electrostatics. PET-MAD's energies favour large dipoles more than r²SCAN's do, so it probably exaggerates differences between layers. The slab's free faces can set its gap. The melt's height is fixed by an assumed volume for each oxide, which the added thickness mostly repeats.", "note": "This is one small glass. Its step scatters from glass to glass by 0.6 to 1.2 V, depending on the layer, so only the mean of many is a prediction. A state's shares are as the DFT code divides it among the atoms, and another division would give other shares.", "zero_of_the_shifts": "The blank only adds HfO₂ to HfO₂, which should shift nothing, yet its vacuum step lies 0.26 ± 0.05 V from that of the stack with no layer, for an unknown cause. So the zero of these shifts is unsure by about that much, and those from the blank were mostly more negative than the measured ones.", "threshold_shift_of_all_cells_V": {"mean": -0.404, "standard_error": 0.06, "cells": 124, "mean_from_the_stack_with_no_layer": -0.144}, "r2SCAN": {"vacuum_step_hafnia_less_silica_eV": -1.011, "slab_gap_eV": 1.253, "highest_filled_state_shares": {"O": 0.95, "Si": 0.0, "Hf": 0.05, "Zr": 0.0, "Ce": 0.0}, "lowest_empty_state_shares": {"O": 0.03, "Si": 0.0, "Hf": 0.0, "Zr": 0.0, "Ce": 0.96}, "threshold_shift_V": -0.509, "largest_force_left_eV_per_angstrom": 0.069, "dopants": {"Ce": {"effective_coordination_number": 4.83, "oxygen_bond_angstrom": 2.232, "share_of_its_oxygens_on_Si": 0.44, "share_of_its_oxygens_on_Hf": 0.39}, "Zr": {"effective_coordination_number": 4.98, "oxygen_bond_angstrom": 2.064, "share_of_its_oxygens_on_Si": 0.65, "share_of_its_oxygens_on_Hf": 0.15}}, "Si_O_Si_bridges": 39, "oxygens_on_one_Si": 17, "O_O_bonds": 0}, "structure_from_the_learned_potentials": {"cell_angstrom": [10.5, 10.5, 30.0], "elements": "O Si O Si O O O Si O O Si Si O O Si Si O Si O Si O O O O O O Si O O Si Si O Si O O O O O O O O O Si O Si Si Si Si O O O O O O O O Si Si O O O O Si Si O O Si O O O O Si O O Hf O Hf O O O O O O O Hf Hf O Hf O O O O O O O O O O O Hf O Hf O O O Hf Hf O Hf O Hf O O O O Hf O O O O O Hf Hf Hf O Hf O Hf O O O O O Hf Hf O Hf Hf Hf O Hf O Hf O Zr O O O O Ce O O O O Ce O O Zr O Ce O O Zr Ce O O O Zr", "tags": "100110101110011100010110001110011100100000011001011110001000101100111110121121111111111222122111222222212111222122212121222111112221211222211122111111111111111111111111", "positions_angstrom": [[4.788, 8.756, 16.727], [8.084, 5.656, 6.868], [2.458, 1.23, 8.064], [1.272, 1.005, 12.347], [3.841, 5.731, 10.097], [4.621, 7.228, 5.773], [2.566, 3.203, 10.063], [8.967, 0.831, 7.452], [4.389, 8.803, 11.386], [5.109, 8.667, 13.978], [3.601, 1.558, 14.255], [7.81, 8.662, 7.07], [7.625, 8.585, 8.703], [8.754, 8.598, 13.018], [3.3, 4.404, 10.932], [5.437, 9.904, 10.734], [8.011, 5.58, 8.496], [2.859, 3.557, 6.035], [8.404, 7.239, 6.541], [1.871, 3.547, 15.678], [5.014, 1.647, 7.511], [10.334, 8.771, 15.067], [0.572, 10.291, 13.198], [6.356, 9.006, 6.438], [0.539, 3.223, 8.233], [4.599, 8.04, 8.236], [5.641, 2.378, 11.323], [0.565, 2.402, 12.535], [6.956, 2.522, 12.217], [5.016, 5.669, 6.187], [3.93, 6.607, 8.663], [6.899, 9.454, 11.272], [1.247, 7.403, 9.536], [2.279, 4.67, 12.146], [9.648, 1.973, 6.504], [4.716, 5.544, 7.765], [1.172, 0.602, 10.759], [10.43, 6.488, 9.22], [6.643, 5.344, 6.103], [5.637, 10.237, 9.026], [2.336, 6.854, 8.42], [2.965, 3.714, 7.646], [6.07, 1.26, 8.658], [4.044, 0.214, 15.117], [4.06, 8.06, 12.876], [10.417, 3.417, 6.714], [4.815, 8.59, 6.707], [8.286, 8.696, 11.48], [9.85, 0.458, 8.747], [9.574, 9.502, 10.887], [1.419, 7.357, 11.143], [2.823, 1.066, 12.916], [0.281, 6.318, 13.529], [3.967, 4.629, 5.44], [7.546, 1.38, 8.01], [0.984, 8.976, 9.312], [5.211, 9.523, 15.347], [3.644, 0.997, 6.922], [3.87, 9.921, 6.492], [9.304, 4.615, 6.483], [4.635, 3.654, 11.617], [1.226, 3.705, 5.731], [8.736, 6.88, 9.264], [7.731, 3.373, 13.379], [8.76, 9.914, 6.664], [3.258, 1.998, 5.675], [0.151, 10.199, 9.891], [4.362, 6.466, 12.882], [6.028, 2.43, 9.759], [0.388, 3.696, 14.986], [6.621, 10.298, 15.374], [2.073, 2.758, 8.599], [6.744, 10.137, 18.812], [3.181, 9.082, 22.738], [10.178, 1.026, 20.384], [8.418, 7.735, 20.911], [1.429, 7.968, 23.024], [1.502, 7.718, 20.777], [3.17, 2.418, 19.068], [1.309, 2.452, 20.864], [1.401, 10.426, 20.613], [10.104, 7.615, 18.937], [3.174, 10.037, 18.879], [4.87, 5.144, 20.656], [3.189, 0.958, 20.417], [3.236, 6.287, 20.438], [3.47, 7.502, 18.825], [10.18, 0.055, 24.126], [8.428, 4.153, 24.552], [4.927, 4.152, 24.56], [2.844, 4.752, 15.273], [8.431, 1.347, 24.501], [1.431, 9.407, 24.55], [4.947, 7.734, 20.853], [8.437, 2.461, 20.837], [3.185, 4.968, 18.66], [10.178, 9.083, 22.737], [8.428, 9.405, 24.552], [4.929, 6.595, 24.503], [3.18, 5.302, 24.128], [10.176, 1.305, 22.542], [3.181, 0.052, 24.129], [1.426, 6.596, 24.495], [8.305, 3.6, 17.099], [1.425, 1.348, 24.499], [8.362, 3.788, 19.223], [10.192, 6.27, 20.414], [10.127, 2.297, 18.754], [6.679, 0.053, 24.129], [3.182, 3.833, 22.738], [8.427, 2.717, 23.026], [8.449, 10.405, 20.689], [6.675, 3.834, 22.739], [3.181, 1.306, 22.546], [4.93, 9.404, 24.556], [1.468, 3.699, 19.232], [6.674, 6.556, 22.547], [6.677, 2.33, 18.869], [6.677, 9.084, 22.736], [1.335, 3.383, 17.184], [10.179, 6.555, 22.542], [8.428, 7.968, 23.026], [6.678, 5.302, 24.13], [1.364, 8.934, 19.099], [5.007, 2.425, 20.87], [8.437, 8.925, 19.279], [8.948, 4.19, 12.727], [5.024, 8.988, 19.08], [1.432, 4.154, 24.552], [3.18, 6.556, 22.545], [4.932, 1.346, 24.505], [0.142, 0.774, 15.717], [8.43, 6.594, 24.496], [4.92, 3.643, 19.145], [6.639, 6.305, 20.417], [10.18, 3.831, 22.737], [4.929, 7.966, 23.028], [1.431, 2.717, 23.025], [10.18, 5.302, 24.126], [4.999, 6.068, 15.65], [6.693, 1.027, 20.414], [6.632, 4.861, 18.953], [4.928, 2.716, 23.029], [6.678, 1.308, 22.545], [0.514, 8.043, 12.826], [10.18, 4.79, 18.988], [8.407, 5.24, 20.696], [4.728, 2.664, 14.162], [6.732, 7.654, 18.912], [8.844, 10.325, 14.749], [8.419, 0.992, 16.742], [5.065, 3.299, 17.074], [4.968, 10.399, 20.597], [10.174, 10.08, 18.824], [1.639, 9.776, 15.466], [8.356, 7.184, 10.807], [5.075, 0.839, 11.445], [4.729, 4.865, 14.062], [1.792, 8.389, 17.044], [3.492, 6.613, 16.823], [8.21, 2.256, 14.507], [2.446, 2.088, 15.269], [0.394, 4.36, 13.034], [6.598, 2.179, 16.437], [1.514, 5.189, 20.65], [2.548, 8.389, 13.512], [6.662, 4.4, 14.059], [9.863, 2.465, 16.654]]}, "structure_after_r2SCAN": {"cell_angstrom": [10.5, 10.5, 30.0], "elements": "O Si O Si O O O Si O O Si Si O O Si Si O Si O Si O O O O O O Si O O Si Si O Si O O O O O O O O O Si O Si Si Si Si O O O O O O O O Si Si O O O O Si Si O O Si O O O O Si O O Hf O Hf O O O O O O O Hf Hf O Hf O O O O O O O O O O O Hf O Hf O O O Hf Hf O Hf O Hf O O O O Hf O O O O O Hf Hf Hf O Hf O Hf O O O O O Hf Hf O Hf Hf Hf O Hf O Hf O Zr O O O O Ce O O O O Ce O O Zr O Ce O O Zr Ce O O O Zr", "tags": "100110101110011100010110001110011100100000011001011110001000101100111110121121111111111222122111222222212111222122212121222111112221211222211122111111111111111111111111", "positions_angstrom": [[5.107, 8.941, 16.549], [8.084, 5.656, 6.868], [2.458, 1.23, 8.064], [1.399, 1.077, 12.229], [3.9, 5.767, 10.09], [4.621, 7.228, 5.773], [2.621, 3.215, 10.046], [8.967, 0.831, 7.452], [4.476, 8.838, 11.342], [5.345, 8.692, 13.858], [3.851, 1.654, 14.05], [7.81, 8.662, 7.07], [7.625, 8.585, 8.703], [8.929, 8.58, 13.001], [3.398, 4.416, 10.875], [5.545, 9.93, 10.731], [8.011, 5.58, 8.496], [2.859, 3.557, 6.035], [8.404, 7.239, 6.541], [2.186, 3.679, 15.486], [5.014, 1.647, 7.511], [10.605, 8.906, 14.966], [0.773, 10.316, 13.06], [6.356, 9.006, 6.438], [0.539, 3.223, 8.233], [4.599, 8.04, 8.236], [5.752, 2.431, 11.29], [0.646, 2.442, 12.472], [7.139, 2.65, 12.049], [5.016, 5.669, 6.187], [3.93, 6.607, 8.663], [6.994, 9.467, 11.299], [1.244, 7.403, 9.535], [2.388, 4.724, 12.082], [9.648, 1.973, 6.504], [4.716, 5.544, 7.765], [1.247, 0.686, 10.646], [10.43, 6.488, 9.22], [6.643, 5.344, 6.103], [5.637, 10.237, 9.026], [2.336, 6.854, 8.42], [2.965, 3.714, 7.646], [6.07, 1.26, 8.658], [4.299, 0.297, 14.871], [4.244, 8.073, 12.818], [10.417, 3.417, 6.714], [4.815, 8.59, 6.707], [8.392, 8.716, 11.482], [9.85, 0.458, 8.747], [9.606, 9.615, 10.896], [1.408, 7.331, 11.146], [2.956, 1.172, 12.78], [0.474, 6.323, 13.658], [3.967, 4.629, 5.44], [7.546, 1.38, 8.01], [0.984, 8.976, 9.312], [5.497, 9.655, 15.145], [3.644, 0.997, 6.922], [3.87, 9.921, 6.492], [9.304, 4.615, 6.483], [4.735, 3.702, 11.56], [1.226, 3.705, 5.731], [8.737, 6.895, 9.245], [7.977, 3.464, 13.181], [8.76, 9.914, 6.664], [3.258, 1.998, 5.675], [0.19, 10.232, 9.872], [4.581, 6.486, 12.785], [6.021, 2.465, 9.709], [0.694, 3.783, 14.815], [6.882, 10.466, 15.106], [2.073, 2.758, 8.599], [7.069, 10.366, 18.554], [3.529, 9.304, 22.464], [10.513, 1.227, 20.137], [8.765, 7.942, 20.63], [1.777, 8.189, 22.749], [1.84, 7.932, 20.53], [3.517, 2.67, 18.811], [1.653, 2.653, 20.591], [1.748, 10.632, 20.37], [10.461, 7.841, 18.681], [3.502, 10.292, 18.599], [5.206, 5.362, 20.358], [3.526, 1.196, 20.149], [3.57, 6.51, 20.193], [3.752, 7.754, 18.596], [10.528, 0.276, 23.852], [8.776, 4.374, 24.278], [5.275, 4.373, 24.285], [3.157, 4.883, 15.085], [8.779, 1.568, 24.227], [1.779, 9.628, 24.276], [5.287, 7.948, 20.577], [8.762, 2.674, 20.556], [3.506, 5.22, 18.371], [10.526, 9.304, 22.462], [8.776, 9.626, 24.278], [5.277, 6.816, 24.228], [3.528, 5.524, 23.854], [10.524, 1.526, 22.267], [3.529, 0.273, 23.854], [1.774, 6.818, 24.221], [8.65, 3.763, 16.815], [1.773, 1.569, 24.224], [8.703, 4.009, 18.96], [10.524, 6.489, 20.15], [10.439, 2.506, 18.519], [7.027, 0.274, 23.854], [3.53, 4.054, 22.463], [8.775, 2.938, 22.752], [8.784, 10.617, 20.42], [7.023, 4.055, 22.464], [3.529, 1.527, 22.272], [5.278, 9.625, 24.281], [1.801, 3.921, 19.0], [7.022, 6.778, 22.272], [6.991, 2.555, 18.57], [7.025, 9.305, 22.462], [1.662, 3.554, 16.985], [10.527, 6.776, 22.268], [8.776, 8.189, 22.752], [7.026, 5.523, 23.856], [1.717, 9.157, 18.888], [5.361, 2.653, 20.584], [8.776, 9.151, 19.018], [9.102, 4.359, 12.466], [5.358, 9.217, 18.835], [1.78, 4.376, 24.278], [3.528, 6.777, 22.27], [5.28, 1.568, 24.23], [0.475, 0.947, 15.482], [8.778, 6.815, 24.222], [5.27, 3.873, 18.87], [6.983, 6.527, 20.142], [10.528, 4.052, 22.463], [5.277, 8.187, 22.753], [1.779, 2.938, 22.75], [10.528, 5.524, 23.851], [5.29, 6.232, 15.518], [7.025, 1.255, 20.141], [6.981, 5.091, 18.663], [5.276, 2.937, 22.754], [7.026, 1.529, 22.27], [0.627, 8.025, 12.892], [10.521, 5.012, 18.72], [8.744, 5.45, 20.42], [5.008, 2.719, 13.93], [7.075, 7.884, 18.65], [9.126, 10.486, 14.586], [8.735, 1.119, 16.498], [5.369, 3.535, 16.766], [5.297, 10.628, 20.336], [10.532, 10.307, 18.559], [1.944, 9.946, 15.263], [8.416, 7.219, 10.796], [5.252, 0.872, 11.479], [5.026, 4.948, 14.001], [2.138, 8.558, 16.803], [3.741, 6.808, 16.636], [8.552, 2.338, 14.236], [2.778, 2.218, 15.126], [0.539, 4.44, 12.879], [6.923, 2.421, 16.173], [1.856, 5.404, 20.397], [2.756, 8.387, 13.495], [6.956, 4.407, 14.041], [10.208, 2.605, 16.458]]}, "run_times": ["melt and quench of 2 cells with the learned potential PET-MAD, 64 runs (168 atoms): 3,961 to 6,236 s each on 4 vCPUs (AMD EPYC, Intel Xeon).", "r²SCAN relaxation, 126 runs (168 atoms): 419 to 7,261 s each on 16 vCPUs (AMD EPYC, Intel Xeon).", "HSE06 single point, 4 runs (168 atoms): 572 to 2,660 s each on 16 vCPUs (AMD EPYC, Intel Xeon).", "r²SCAN relaxation, with no result as it passed its time limit: 21,604 s on 16 vCPUs (AMD EPYC)."]}